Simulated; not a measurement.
{"formula": "KRhH2Cl8", "space_group": "P-1", "property": "effective masses", "method": {"name": "r²SCAN+rVV10 without spin–orbit coupling or phonons, as the bare bands' conductivity masses, averaged over each edge's carriers at 300 K", "program": "The DFT code and BoltzTraP2 26.3.1"}, "notes": ["A carrier's mass is the harmonic mean over directions.", "The distance to the next band is the least at one k-point, among the states within 0.1 eV of the edge.", "The moments are held in their order, which a real crystal may have lost at 300 K. Another order, even of nearly the same energy, can halve or double a heavy mass.", "The remaining notes are on the crystal's structure and ground state.", "Without a U, the gap in r²SCAN+rVV10 of a compound with moments on an open d shell can be several times too narrow.", "r²SCAN+rVV10 can choose the wrong magnetic order, or give one to a crystal that really has none."], "caution": "Some of these results are doubtful; see the notes after them.", "structure": {"cell": {"a": 5.84, "b": 7.756, "c": 6.092, "alpha": 73.61, "beta": 81.93, "gamma": 80.58}, "sites": [["K", "1a", 0, 0, 0], ["Rh", "1g", 0, 0.5, 0.5], ["H", "2i", 0.3791, 0.2841, 0.1709], ["Cl", "2i", -0.1012, 0.2319, 0.472], ["Cl", "2i", 0.2011, 0.551, 0.1346], ["Cl", "2i", 0.3292, 0.3462, 0.6596], ["Cl", "2i", 0.4495, 0.1095, 0.2135]], "relaxed_in": "r²SCAN+rVV10", "starting_structure": "a calculated one from the Alexandria database"}, "values": {"electron_mass_mₑ": 4.6, "electron_masses_by_direction_mₑ": {"at 10° from c": 1.9, "at 4° from [1−10]": 10, "at 19° from [11−1]": 37}, "electron_density_of_states_mass_mₑ": 4.3, "effective_density_of_conduction_states_at_300_K_per_cm3": 2.2e+20, "distance_to_the_next_conduction_band_of_its_spin_eV": 0.04, "hole_mass_mₑ": 9.9, "hole_masses_by_direction_mₑ": {"along c": 5.5, "at 5° from the normal to the ac plane": 14, "at 2° from the normal to the bc plane": 19}, "hole_density_of_states_mass_mₑ": 10, "effective_density_of_valence_states_at_300_K_per_cm3": 8.3e+20, "distance_to_the_next_valence_band_of_its_spin_eV": 0.02}, "ground_state": {"method": "r²SCAN+rVV10", "program": "dft", "energy_above_hull_meV_per_atom": 75, "magnetic_order": "antiferromagnetic"}, "notes_on_the_results": {"notes": ["The gap of these bands, 0.17 eV, is well under HSE06's, 0.75, so their edges may be other states than the real ones, or have other shapes.", "The magnetic cell is twice as large as the crystal's primitive cell. That folds the bands, so the next band can be the same one, brought from another wavevector.", "The remaining notes are on the crystal's structure and ground state.", "The crystal's relaxation moved far from the starting structure.", "The crystal's strongest bonds, judged by their lengths, formed layers before its relaxation, and now form a three-dimensional network.", "The ground state leaves out spin–orbit coupling, which is strong on Rh, and can change or remove the moments, and with them the order and any gap."], "on_the_method": {"known_error": "We have no test on magnets or on bands as narrow as its electrons' and holes', whose masses depend strongly on the functional, and whose real carriers often hop as small polarons."}}, "run_times": {"this_property": ["r²SCAN+rVV10 single point with band energies, 6 runs (24 atoms, 192 k-points, spin-polarised): from 82 s (bands at 58 k-points) to 3.1 min (bands at 197 k-points) on 16 vCPUs (Intel Xeon), summing to 13 min.", "BoltzTraP2, band interpolation and Boltzmann transport (24 atoms, 20 bands, 511 irreducible k-points): 8 s on 4 vCPUs (AMD EPYC).", "Together these used 3.6 vCPU-hours."]}}